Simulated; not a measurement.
{"material": "amorphous Lu₂O₃ on InGaSb₂", "family": "amorphous insulators on silicon, germanium and other cubic channels", "design": {"channel": "InGaSb2", "host": "Lu", "guest": null, "share": 0.5, "nitrogen": 0}, "what": "band alignment of amorphous Lu₂O₃ and InGaSb₂(001), as the mean of 10 stacks", "method": "A stack is periodic, with two abrupt interfaces on InGaSb₂(001), and has no native oxide, interlayer, hydrogen or fixed charge. Both of the channel's faces end in Ga and In. The insulator has just enough extra anions to take the electrons of the faces' cut bonds. The channel is an unstrained, ordered cell of eight atoms, and not a random alloy. The insulator was melted and quenched between the faces by the learned potential PET-MAD, with every mass set to 25 u, under restraints that keep the channel whole, its back bonds free of anions, the anions apart and the film unpolarised. Then r²SCAN relaxed it for up to about eight steps at one k-point, with the channel's inner planes held, and lined up the two sides by the potentials at their atoms. The insulator's edges are medians over 6 cells of the glass alone, which PET-MAD quenched and r²SCAN relaxed. They are from PBE0 with 1/ε∞ of exact exchange, in one snapshot of PET-MAD's zero-point and 300 K vibrations. The channel's edges are HSE06's at r²SCAN's lattice, with the valence edge raised as spin–orbit coupling raises r²SCAN's. The code is our DFT code, but for the channel's lattice and spin–orbit shift and the glass's ε∞, which are VASP's. The optical permittivity is from r²SCAN in VASP.", "check_against_measurements": {"summary": "This method failed its check, against internal photoemission from one group on 12 channels and photoemission from seven groups on silicon. Between channels, a change in the insulator's conduction edge over the channel's valence edge was 0.68 eV off (root mean square), where 0.5 was allowed and predicting no change gives 0.70. A change of insulator was 0.69 eV off for electrons, against 0.64, and 0.87 for holes, against 0.92. Without silica, both were about twice as far off as predicting no change. Against internal photoemission, the conduction edges of insulators other than silica lay 0.5 eV too low on silicon, on average, and 0.5 eV too high on germanium. Barriers for holes were 0.7 eV too high on average, and Al₂O₃'s and HfO₂'s on silicon 0.9 to 2.3 eV too high. Nine of the alloy channels weren't compared, SiGe among them. The channel's gap, which the barrier for electrons subtracts, is unchecked, as are the density, the permittivity and the bonds.", "properties": {}}, "caveats": ["The potential feels no long-range field, and it sets where the ions near the interface end up, and so the interface's dipole. Melting eight pairs again in r²SCAN moved their mean barriers by up to 0.7 eV, and the standard errors leave that out.", "A stack has a gap if r²SCAN gives it over 0.3 eV at its one k-point. The others are averaged in, and the mean is unsound if they are the majority.", "By our own rule, a cell is partly crystallised if its cations' strongest Bragg peak is over half a perfect crystal's. Glassy ones have 0.15 to 0.4 of it, and some lie between.", "The hybrid's gaps of these glasses can miss those of real films by about 2 eV either way. Silica's is 9.9 eV against a measured 8.9 (Afanas'ev and Stesmans, 2000)."], "caution": "Some of these results are doubtful; see the notes after them.", "percent_of_stacks_with_a_gap": 90.0, "channel_gap_ev": 0.12, "values": {"electron_barrier_ev": 2.675, "hole_barrier_ev": 2.699, "insulator_gap_ev": 5.494, "density_g_cm3": 9.266, "optical_permittivity": 3.665}, "standard_errors_of_sampling": {"electron_barrier_ev": 0.112, "hole_barrier_ev": 0.086, "insulator_gap_ev": 0.098, "density_g_cm3": 0.089, "optical_permittivity": 0.029}, "standard_deviation_between_stacks_ev": 0.244, "with_the_glass_edges_from": {"r2scan": {"electron_barrier_ev": 2.057, "hole_barrier_ev": 1.46}, "hse06": {"electron_barrier_ev": 2.348, "hole_barrier_ev": 2.334}, "dielectric_dependent_pbe0_at_rest": {"electron_barrier_ev": 2.759, "hole_barrier_ev": 2.866}}, "partly_crystallised_but_counted_with_the_rest": {"stacks": "0 of 10", "cells_of_the_glass": "2 of 6"}, "definitions": "The barrier for holes is the channel's valence edge less the insulator's, and that for electrons is the insulator's conduction edge less the channel's. By our own rule, the glass's valence edge passes over one filled level for every 20 anions, which in oxides usually puts it 0.2 to 0.7 eV under the highest, and with nitrogen can put it further. Its conduction edge passes over up to as many empty levels that are spread over fewer than ten atoms.", "notes_on_the_results": {"caveats": ["The channel has next to no gap in this calculation, and any that the real one has would lower the barrier for electrons."]}, "run_times": ["r²SCAN and HSE06 on the channel's crystal in our DFT code (8 atoms): 296 s on 16 vCPUs (Intel Xeon).", "melt, quench and vibrations of the glass with PET-MAD, 6 runs (100 atoms): 776 to 1,995 s each on 4 vCPUs (AMD EPYC, Intel Xeon).", "r²SCAN relaxation of the glass in our DFT code, 6 runs (100 atoms): 135 to 831 s each on 16 vCPUs (AMD EPYC).", "levels of the glass in our DFT code, once with HSE06 and twice with dielectric-dependent PBE0, 6 runs (100 atoms): 531 to 915 s each on 16 vCPUs (AMD EPYC, Intel Xeon).", "melt and quench of the insulator on the channel with PET-MAD, 10 runs (260 atoms): 646 to 1,400 s each on 16 vCPUs (AMD EPYC, Intel Xeon).", "r²SCAN relaxation of the stack in our DFT code, 10 runs (260 atoms): 502 to 1,540 s each on 16 vCPUs (AMD EPYC, Intel Xeon)."]}